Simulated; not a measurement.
{"formula": "InGa7Sb8", "space_group": "F-43m", "property": "a calculation that gave no result", "of": {"calculation": "a search for hops in a learned potential", "settings": {"ion": "In", "by": "vacancy"}}, "method": {"name": "a search for hops in a learned potential, for the crystal as relaxed in r²SCAN+rVV10", "program": "UPET 0.3.1, and the DFT code"}, "notes": ["The remaining notes are on the crystal's structure and ground state.", "With spin–orbit coupling a gap in r²SCAN+rVV10 is usually too narrow, so it needn't be nearer the real one than the gap without."], "caution": "The crystal's structure or ground state is in some doubt; see the notes after the results.", "structure": {"cell": {"a": 12.317}, "sites": [["In", "4a", 0, 0, 0], ["Ga", "4b", 0.5, 0.5, 0.5], ["Ga", "24g", 0.0002, 0.25, 0.25], ["Sb", "16e", 0.375, 0.375, 0.375], ["Sb", "16e", 0.8707, 0.8707, 0.8707]], "relaxed_in": "r²SCAN+rVV10", "starting_structure": "an ordered model of a disordered alloy, made by putting other elements into a structure from the Materials Project or the Crystallography Open Database and relaxing it with the learned potential PET-OMat"}, "ground_state": {"method": "r²SCAN+rVV10", "program": "dft", "energy_above_hull_meV_per_atom": 10, "magnetic_order": "none"}, "notes_on_the_results": {"notes": ["No barrier is given for In by vacancies, since the search in the learned potential failed to reach the saddle of a hop that may decide the barrier, and a second search, in PET-OMat, gave no sound path either. So DFT had no sound path to calculate. The search ran in the learned potential PET-MAD, in a supercell of 64 atoms that repeats every 12.3 Å, with the crystal's lattice held. The potential has no notion of charge. Halfway along, and roughly relaxed by the potential in the smaller cell, one hop whose saddle wasn't reached lies at 3.08 eV. The search broke down there, so that is no result. Its band had its highest image at 3.66 eV when given up, which is no result either. The search was then repeated with PET-OMat as the potential. Halfway along, and roughly relaxed by the potential in the smaller cell, one hop whose saddle wasn't reached lies at 2.26 eV. The search broke down there, so that is no result. Its band had its highest image at 2.74 eV when given up, which is no result either. Every barrier, place, length and energy here, but the perfect crystal's, comes from structures that the learned potential relaxed and DFT didn't. Fixed settings of the search for hops, unless a run says otherwise: BFGS relaxes the defect's forms to 0.015 eV/Å or for 150 steps, whichever comes first. Each hop is first relaxed halfway along, in up to 5 of the roomiest ways past the atoms in between. Only hops that may bear on a barrier, and a few more, get a band, by one of those ways. Another way gets one only if its middle lies below that band's top, so a lower way can be missed. A band starts with 5 to 9 images between its ends, and has springs of 1 eV/Å² and the improved tangent. FIRE moves it to 0.3 eV/Å or for 25 steps, and then, with its top image climbing and looser limits for the others, to 0.04 eV/Å or for 80 steps. A band that passes a resting place is split there. A top image that hasn't settled is then moved on its own, by BFGS. A hop is given up if its ends relax to other places, if over 0.12 eV/Å is left on its top image, or if an atom jumps over 2.2 Å between images. In a larger cell BFGS relaxes each form and saddle to 0.01 eV/Å or for 110 steps, with a saddle kept from moving along its band. Any band still running 120 minutes into the search is stopped, and so is any relaxation at 180 minutes. Within one search, any second potential only recalculates the energies, with no atom moved, and its figures aren't given here.", "The remaining notes are on the crystal's structure and ground state.", "In r²SCAN+rVV10, a gap as narrow as this crystal's is often half the real one, or less."]}, "run_times": {"this_calculation": ["The learned potential PET-MAD, relaxations and nudged elastic bands for a vacancy's hops, then single points of the smaller cell in PET-OMat (63 atoms, minima and saddles relaxed again with 255 atoms): 7.5 min on 16 vCPUs (AMD EPYC).", "The learned potential PET-OMat, relaxations and nudged elastic bands for a vacancy's hops, then single points of the smaller cell in PET-MAD (63 atoms, minima and saddles relaxed again with 255 atoms): 3.2 min on 16 vCPUs (Intel Xeon).", "Together these used 2.9 vCPU-hours."]}}